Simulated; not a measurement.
{"formula": "Nb2V3Ga", "space_group": "P6_3/mmc", "property": "relaxed structure and formation energy", "method": {"name": "r²SCAN", "program": "dft", "known_error": "On alloys and other crystals with few anions or none in our tests, it missed measured formation enthalpies by 0.05 eV per atom and volumes by 1.5% on average. Its competing phases and elements may have used any of our builds. Put on one zero, their energies agreed within 0.13 meV per atom in nine of ten, but about one magnetic run in fifty ended in another state."}, "notes": ["A learned potential took the relaxation's first steps, and DFT finished it. No distortion of lower symmetry was looked for, except any that an order of spins or orbitals brings, so the crystal may be unstable against one.", "The hull is built from a list of measured and predicted phases of these elements, in the same method. Most of those were relaxed by a learned potential and then loosely by DFT, which in a few left the potential's cell as it was.", "In our tests the cohesive energies of 22 transition metals missed by 0.4 eV per atom on average, and a compound carries its elements' errors in proportion.", "The states at the Fermi level are averaged over about 0.1 eV.", "The formation energy is relative to bcc Nb, bcc V and α-Ga.", "Our list of phases has no other structure of this formula, so none was compared."], "values": {"formation_energy_eV_per_atom": -0.193, "energy_above_hull_meV_per_atom": 25, "cohesive_energy_eV_per_atom": 5.15, "band_gap_eV": 0.0, "states_at_fermi_level_per_eV_per_atom": 1.05, "unenhanced_sommerfeld_coefficient_mJ_per_K2_per_mol_of_atoms": 2.47, "density_g_per_cm3": 7.52, "volume_Å3_per_atom": 15.03, "magnetic_order": "none", "dimensions_of_bonding": 3, "is_polar": false, "nearest_neighbours_Å": {"V–V": 2.38, "V–Ga": 2.61, "Nb–Ga": 2.88}, "neighbours": {"Nb": "3 Ga at 2.88 Å, 9 V (6 at 2.95 and 3 at 3.02 Å) and 4 Nb (3 at 3.02 and 1 at 3.27 Å)", "V": "4 V (2 at 2.38 and 2 at 2.53 Å), 2 Ga at 2.61 Å and 6 Nb (4 at 2.95 and 2 at 3.02 Å) [icosahedron]", "Ga": "6 V at 2.61 Å and 6 Nb at 2.88 Å [icosahedron]"}, "lowest_mixture_of_other_formulas": [{"formula": "NbV2", "space_group": "P6_3/mmc", "share_of_atoms": 0.5, "formation_energy_eV_per_atom": -0.063, "structure_is_by_analogy": true}, {"formula": "Nb3Ga2", "space_group": "P4/mbm", "share_of_atoms": 0.278, "formation_energy_eV_per_atom": -0.449, "structure_is_from": "the Materials Project"}, {"formula": "V3Ga", "space_group": "Fm-3m", "share_of_atoms": 0.222, "formation_energy_eV_per_atom": -0.278, "structure_is_from": "our own calculations"}], "energy_above_that_mixture_meV_per_atom": 25}, "structure": {"cell": {"a": 4.905, "c": 8.654}, "sites": [["Nb", "4f", "1/3", "2/3", 0.061], ["V", "6h", 0.8283, 0.6566, 0.25], ["Ga", "2a", 0, 0, 0]], "relaxed_in": "r²SCAN", "before_relaxation": {"source": "a guess, made by putting other elements into another crystal's structure, and relaxing or resizing it with learned potentials", "space_group": "P6_3/mmc", "cell": {"a": 4.93, "c": 8.639}, "sites": [["Nb", "4f", "1/3", "2/3", 0.0609], ["V", "6h", 0.8279, 0.6558, 0.25], ["Ga", "2a", 0, 0, 0]]}}, "notes_on_the_results": {"notes": ["The relaxed crystal is itself among the listed phases, one built by analogy with a form of Nb₂V₃Fe.", "No lower state came from starting with parallel or opposed spins."]}, "run_times": {"relaxation_and_ground_state": ["The learned potential PET-OMat, first guess at the structure, which DFT may not use (12 atoms): 12 s on 4 vCPUs (AMD EPYC).", "r²SCAN single point, 10 runs (12 atoms): from 9 s (196 k-points, light settings) to 51 s (196 k-points, spin-polarised, light settings) on 4 vCPUs (AMD EPYC), summing to 3.7 min.", "r²SCAN single point, 2 runs (24 atoms, 128 k-points, spin-polarised, light settings): 29 to 30 s each on 16 vCPUs (AMD EPYC).", "r²SCAN relaxation (12 atoms, 320 k-points, 6 steps): 10 s on 16 vCPUs (AMD EPYC).", "r²SCAN single point with band energies (12 atoms, 320 k-points, bands at 128 k-points): 11 s on 16 vCPUs (AMD EPYC).", "Together these used 37 vCPU-minutes."]}}